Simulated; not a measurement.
{"formula": "C12H12O7", "space_group": "P-1", "property": "band gap", "method": {"name": "HSE06, without phonons or spin–orbit coupling, but for the values that name the coupling", "program": "dft", "known_error": "In our tests on crystals of molecules or rare-gas atoms, HSE06's gap was 2 to 4.6 eV narrower than our G₀W₀'s and 3.8 narrower than one measured band gap, though 0.3 above one edge of absorption."}, "notes": ["Coordinates of k are in the reciprocal axes of the conventional cell."], "values": {"band_gap_eV": 4.13, "gap_type": "direct", "valence_top_at": "zone-boundary point k = (0.5, 0.5, 0.5)", "conduction_bottom_at": "zone-boundary point k = (0.5, 0.5, 0.5)", "least_direct_gap_eV": 4.13, "band_gap_with_spin_orbit_eV": 4.13}, "structure": {"cell": {"a": 4.989, "b": 7.662, "c": 14.872, "alpha": 88.29, "beta": 84.86, "gamma": 73.35}, "sites": [["C", "2i", 0.0206, 0.4157, 0.1577], ["C", "2i", 0.0295, 0.961, 0.2424], ["C", "2i", 0.0692, 0.8486, 0.7732], ["C", "2i", 0.1241, 0.2071, 0.4327], ["C", "2i", 0.1355, 0.1161, 0.6969], ["C", "2i", 0.1459, 0.6532, 0.5377], ["C", "2i", 0.2332, 0.4534, 0.0873], ["C", "2i", 0.292, 0.8365, 0.1994], ["C", "2i", 0.3182, 0.7439, 0.7292], ["C", "2i", 0.3865, 0.0151, 0.6535], ["C", "2i", 0.454, 0.8984, 0.1214], ["C", "2i", 0.4763, 0.8277, 0.6701], ["H", "2i", 0.0352, 0.4831, 0.2205], ["H", "2i", 0.0609, 0.2613, 0.6842], ["H", "2i", 0.0702, 0.0923, 0.4044], ["H", "2i", 0.1917, 0.5274, 0.8631], ["H", "2i", 0.2379, 0.1571, 0.4923], ["H", "2i", 0.3049, 0.6335, 0.006], ["H", "2i", 0.3182, 0.9569, 0.0679], ["H", "2i", 0.3952, 0.5982, 0.7395], ["H", "2i", 0.3739, 0.2162, 0.9042], ["H", "2i", 0.4808, 0.6273, 0.458], ["H", "2i", 0.4641, -0.0076, 0.8583], ["H", "2i", 0.5118, 0.0819, 0.6099], ["O", "2i", 0.0921, 0.2246, 0.1687], ["O", "2i", 0.1488, 0.6153, 0.0504], ["O", "2i", 0.2181, 0.4979, 0.5682], ["O", "2i", 0.2824, 0.2858, 0.369], ["O", "2i", 0.294, 0.7203, 0.4762], ["O", "2i", 0.3728, 0.679, 0.2273], ["O", "2i", 0.4611, 0.3425, 0.068]], "relaxed_in": "r²SCAN+rVV10", "starting_structure": "a measured one from the Crystallography Open Database"}, "ground_state": {"method": "r²SCAN+rVV10", "program": "dft", "energy_above_hull_meV_per_atom": 213, "band_gap_eV": 3.33, "magnetic_order": "none"}, "notes_on_the_results": {"notes": ["The conduction bands are as low at the zone-boundary point k = (0.5, 0.5, 0), to within 0.01 eV.", "Spin–orbit coupling doesn't change the gap in r²SCAN on this structure, and so is taken not to change HSE06's.", "The remaining notes are on the crystal's structure and ground state.", "Its volume ends 8% smaller than in the measured structure from which it began. The calculation leaves out thermal and zero-point expansion."]}, "run_times": {"this_property": ["HSE06 single point with band energies (62 atoms, 12 k-points, bands at 6 k-points): 26 s on 16 vCPUs (Intel Xeon).", "r²SCAN single point, 2 runs (62 atoms): 6 s (24 k-points) and 12 s (80 k-points) on 16 vCPUs (AMD EPYC).", "r²SCAN single point with band energies, 2 runs (62 atoms, 24 k-points): 7 s (bands at 7 k-points) and 45 s (bands at 83 k-points) on 16 vCPUs.", "r²SCAN+SOC single point with band energies (62 atoms, 24 k-points, with a search for the band edges over many further k-points): 14 s on 16 vCPUs (AMD EPYC).", "Together these used 29 vCPU-minutes.", "Of these, the runs added for a study of the band edges with spin–orbit coupling (methods run: r²SCAN, r²SCAN+SOC) used 22 vCPU-minutes.", "A calculation may also rest on runs that weren't added for it."]}}